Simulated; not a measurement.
{"formula": "Fe2Ni3Pt", "space_group": "C2/m", "property": "plasma frequency and Fermi velocity", "method": {"name": "r²SCAN", "program": "The DFT code and BoltzTraP2 26.3.1", "known_error": "In our tests on 28 metals, its plasma frequencies missed the measured ones by 13% in the median and were mostly too high, most of all in the magnets Fe and FeSn, at 1.7 and 2.6 times the measured."}, "notes": ["BoltzTraP2 interpolated the bands from 2974 irreducible k-points. The sums over the Fermi surface are at 300 K, without spin–orbit coupling. The plasma frequency is Drude's, unscreened. All electrons are taken to have one mean free path λ, which isn't calculated. Correlations that make electrons heavier are left out.", "These are the figures of the magnetic order that is given, and can change much with that order.", "The remaining notes are on the crystal's structure and ground state.", "r²SCAN puts the magnetic metals Cr, Fe and Co too low in energy beside many of their compounds, so one that has been made can seem unstable, most of all where that element is among its competing phases.", "r²SCAN can give a metal moments that are too large, or that the real one lacks, and can choose the wrong order."], "structure": {"cell": {"a": 13.193, "b": 3.554, "c": 7.369, "beta": 123.88}, "sites": [["Fe", "4i", 0.0871, 0, 0.2306], ["Fe", "4i", 0.2595, 0, 0.1513], ["Ni", "4i", 0.0838, 0, 0.6978], ["Ni", "4i", 0.2481, 0, 0.6187], ["Ni", "4i", 0.4182, 0, 0.5411], ["Pt", "4i", 0.4108, 0, 0.0395]], "relaxed_in": "r²SCAN", "starting_structure": "a calculated one from the Alexandria database"}, "values": {"plasma_frequency_eV": 5.2, "rms_fermi_velocity_1e5_m_per_s": 4.24, "resistivity_times_mean_free_path_1e-16_ohm_m2": 11.8, "lowest_plasma_frequency_eV": 5.11, "highest_plasma_frequency_eV": 5.3, "resistivity_times_mean_free_path_along_best_axis_1e-16_ohm_m2": 11.1, "resistivity_times_mean_free_path_along_worst_axis_1e-16_ohm_m2": 12.6, "spin_polarisation_of_current_percent": 81}, "ground_state": {"method": "r²SCAN", "program": "dft", "energy_above_hull_meV_per_atom": 64, "magnetic_order": "ferromagnetic"}, "notes_on_the_results": {"notes": ["The plasma frequency is 5.30 eV at 9° from the normal to the ab plane, 5.19 at 9° from a and 5.11 along b, with a root mean square of 5.20.", "The resistivity times λ is 11.1 × 10⁻¹⁶ Ω m² along b, 11.8 at 14° from [10−1] and 12.6 at 23° from [101], with a harmonic mean of 11.8.", "The mean plasma frequency is 4.95 eV for the majority spin and 1.58 eV for the minority spin, which add in squares. In these sums the two spins have 0.14 and 0.55 states per eV and atom, with root-mean-square velocities of 8.90 and 1.45 × 10⁵ m/s. With one relaxation time, the current's spin polarisation is 81%, in favour of the majority spin."]}, "run_times": {"this_property": ["r²SCAN single point with band energies, 20 runs (12 atoms, 675 k-points, spin-polarised): from 29 s (bands at 194 k-points) to 95 s (bands at 320 k-points) on 16 vCPUs, summing to 19 min.", "BoltzTraP2, band interpolation and Boltzmann transport, 4 runs (12 atoms): from 35 s (17 bands, 389 irreducible k-points) to 89 s (18 bands, 2,974 irreducible k-points) on 4 vCPUs (Intel Xeon), summing to 3.5 min.", "Together these used 5.4 vCPU-hours."]}}